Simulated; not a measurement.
{"formula": "V2PdPt", "space_group": "Cmmm", "property": "magnetic moments under pressure", "method": {"name": "r²SCAN, from cells of slightly less and more volume with the shape and atoms relaxed, at 0 K", "program": "dft", "known_error": "In our tests of r²SCAN on three strongly magnetic metals, the net moment's fall with pressure was within 12% of the measured one in two of them, but three times too small in YFe₂, and in 29 crystals whose d ln m/d ln V was 1 or more, another meta-GGA found no magnetic order in half, and typically differed by a factor of two in the rest."}, "notes": ["r²SCAN can give V, Cr or Mn moments that are too large, or that the real metal lacks, and may then make it far too soft. In one test, on ten metals in which a third or more of the atoms were of those elements and had at least 1 μB, three bulk moduli were 24 to 43% below the measured ones, and the rest within 18%.", "The values leave out spin–orbit coupling.", "The remaining notes are on the crystal's structure and ground state.", "r²SCAN can give a metal moments that are too large, or that the real one lacks, and can choose the wrong order."], "structure": {"cell": {"a": 5.425, "b": 7.725, "c": 2.713}, "sites": [["V", "4e", 0.25, 0.25, 0], ["Pd", "2c", 0.5, 0, 0.5], ["Pt", "2d", 0, 0, 0.5]], "relaxed_in": "r²SCAN", "starting_structure": "a calculated one from the Alexandria database"}, "values": {"log_moment_slope_with_log_volume": 4.25, "hydrostatic_bulk_modulus_GPa": 189}, "ground_state": {"method": "r²SCAN", "program": "dft", "energy_above_hull_meV_per_atom": 60, "magnetic_order": "antiferromagnetic"}, "notes_on_the_results": {"notes": ["With 2% less and more volume (steps of 0.02 in ln V), and the shape and atoms relaxed, in the same magnetic order, the pressure changes by +3.99 and −3.56 GPa, which is a bulk modulus of 189 GPa. Each 1% of volume changes a by 0.40%, b by 0.21% and c by 0.39%.", "The integral of the spin density's size, which is 0.69 μB per atom, changes by −8.71% when squeezed and by +8.30% when stretched, so d ln m/d ln V is 4.25."]}, "run_times": {"this_property": ["r²SCAN relaxation in a fixed cell, 8 runs (8 atoms, 9×9×9 k-mesh, spin-polarised, 1 step): 15 to 26 s each on 16 vCPUs, summing to 2.6 min."]}}